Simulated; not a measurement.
{"formula": "AgAu5Si", "space_group": "P4/mmm", "property": "relaxed structure and formation energy", "method": {"name": "r²SCAN", "program": "dft", "known_error": "On alloys and other crystals with few anions or none in our tests, it missed measured formation enthalpies by 0.05 eV per atom and volumes by 1.5% on average. Its competing phases and elements may have used any of our builds. Put on one zero, their energies agreed within 0.13 meV per atom in nine of ten, but about one magnetic run in fifty ended in another state."}, "notes": ["A learned potential took the relaxation's first steps, and DFT finished it. No distortion of lower symmetry was looked for, except any that an order of spins or orbitals brings, so the crystal may be unstable against one.", "The values with spin–orbit coupling rest on a further run, with no atom moved. All the others leave it out.", "The hull is built from a list of measured and predicted phases of these elements, in the same method. Most of those were relaxed by a learned potential and then loosely by DFT, which in a few left the potential's cell as it was.", "In our tests the cohesive energies of 22 transition metals missed by 0.4 eV per atom on average, and a compound carries its elements' errors in proportion.", "The states at the Fermi level are averaged over about 0.1 eV.", "A label such as Au1 counts that element's sites, in the structure's order.", "The formation energy is relative to fcc Ag, fcc Au and diamond Si."], "values": {"formation_energy_eV_per_atom": -0.016, "energy_above_hull_meV_per_atom": 25, "cohesive_energy_eV_per_atom": 3.54, "band_gap_eV": 0.0, "states_at_fermi_level_per_eV_per_atom": 0.31, "unenhanced_sommerfeld_coefficient_mJ_per_K2_per_mol_of_atoms": 0.72, "density_g_per_cm3": 15.1, "volume_Å3_per_atom": 17.61, "magnetic_order": "none", "formation_energy_with_spin_orbit_eV_per_atom": -0.021, "band_gap_with_spin_orbit_eV": 0.0, "states_at_fermi_level_with_spin_orbit_per_eV_per_atom": 0.32, "dimensions_of_bonding": 3, "is_polar": false, "nearest_neighbours_Å": {"Au–Si": 2.55, "Au–Au": 2.93, "Ag–Au": 2.94}, "neighbours": {"Ag": "12 Au (8 at 2.94 and 4 at 2.95 Å) [cuboctahedron]", "Au1": "8 Au at 2.94 Å and 4 Ag at 2.95 Å [cuboctahedron]", "Au2": "2 Si at 2.55 Å (110° apart), 7 Au (1 at 2.93, 2 at 2.94 and 4 at 2.95 Å) and 2 Ag at 2.94 Å", "Si": "8 Au at 2.55 Å [cube]"}, "shortest_distances_of_other_pairs_Å": {"Ag–Si": 3.53}, "lowest_mixture_of_other_formulas": [{"formula": "AgAu3", "space_group": "Pm-3m", "share_of_atoms": 0.571, "formation_energy_eV_per_atom": -0.06, "structure_is_from": "the Materials Project"}, {"formula": "Au4Si", "space_group": "I-42m", "share_of_atoms": 0.357, "formation_energy_eV_per_atom": -0.019, "structure_is_from": "OQMD"}, {"formula": "Si", "share_of_atoms": 0.071}], "energy_above_that_mixture_meV_per_atom": 25}, "structure": {"cell": {"a": 4.179, "c": 7.059}, "sites": [["Ag", "1a", 0, 0, 0], ["Au", "1c", 0.5, 0.5, 0], ["Au", "4i", 0, 0.5, 0.2924], ["Si", "1b", 0, 0, 0.5]], "relaxed_in": "r²SCAN", "before_relaxation": {"source": "a calculated one from the Alexandria database", "space_group": "P4/mmm", "cell": {"a": 4.231, "c": 7.098}, "sites": [["Ag", "1a", 0, 0, 0], ["Au", "1c", 0.5, 0.5, 0], ["Au", "4i", 0, 0.5, 0.2919], ["Si", "1b", 0, 0, 0.5]]}}, "notes_on_the_results": {"notes": ["Another structure of this formula, one from OQMD in space group P4/mmm too but with its atoms arranged differently, lies 19 meV per atom below the crystal. That structure has a formation energy of −0.035 eV per atom and 17.6 Å³ per atom, and is listed with 7 atoms in its primitive cell. On its own mesh of k-points, that structure's gap is zero in r²SCAN.", "No lower state came from starting with parallel spins."]}, "run_times": {"relaxation_and_ground_state": ["The learned potential PET-MAD, first guess at the structure, which DFT may not use (7 atoms): 10 s on 4 vCPUs (AMD EPYC).", "r²SCAN single point, 5 runs (7 atoms): from 7 s (294 k-points, light settings) to 14 s (720 k-points) on 4 vCPUs (AMD EPYC), summing to 53 s.", "r²SCAN relaxation (7 atoms, 294 k-points, 6 steps): 16 s on 4 vCPUs (AMD EPYC).", "r²SCAN relaxation (7 atoms, 720 k-points, 4 steps): 9 s on 16 vCPUs (AMD EPYC).", "r²SCAN single point with band energies (7 atoms, 384 k-points, bands at 186 k-points): 14 s on 4 vCPUs (AMD EPYC).", "r²SCAN single point with density of states (7 atoms, 144 k-points, 1,152-point k-mesh for the density of states): 16 s on 4 vCPUs (AMD EPYC).", "r²SCAN+SOC single point with density of states (7 atoms, 144 k-points, 1,152-point k-mesh for the density of states): 17 s on 16 vCPUs (AMD EPYC).", "Together these used 14 vCPU-minutes."]}}